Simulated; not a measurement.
{"formula": "TbPO4", "space_group": "I4_1/amd", "property": "the elastic constants, and the bulk, shear and Young's moduli", "method": {"name": "small strains, starting from the crystal as relaxed in revPBE", "program": "our DFT code", "run_in": "revPBE", "as_run": ["Our DFT code strained the relaxed crystal, in revPBE."], "by_quantity": ["bulk modulus: revPBE, Hill's mean"], "in_general": "The cell is strained slightly along each independent direction, its atoms are relaxed, and the elastic constants are read from the stresses, in the ground state's own method and magnetic order. The moduli are Hill's means for a dense polycrystal at 0 K. They say how a perfect crystal gives at first, and nothing of when it yields or breaks. Our DFT code, VASP or ABINIT gives the forces and stresses, and our own scripts fit the constants to them. Outside our DFT code they also relax the atoms, and they correct VASP's stress for its cutoff.", "caveats": ["Our PAW files hold the 4f electrons of Tb in the core, as those of a trivalent ion, so its 4f moments and levels are left out unless a method treats that shell by name."]}, "notes": ["Our DFT code strained the relaxed crystal, in revPBE."], "caution": "Some of these results are doubtful; see the notes after them.", "values": {"bulk_modulus_in_GPa": 121, "shear_modulus_in_GPa": 55, "Young's_modulus_in_GPa": 144}, "structure": {"origin_choice": 2, "cell": {"a": 7.073, "c": 6.104}, "sites": [["Tb", "4a", 0, 0.75, 0.125], ["P", "4b", 0, 0.25, 0.375], ["O", "16h", 0, 0.0774, 0.2152]], "relaxed_in": "revPBE", "starting_structure": "a measured one from the Crystallography Open Database"}, "notes_on_the_results": {"notes": ["Elastic constants in GPa (atoms relaxed under strains of about 1%, x along a and y in the plane of a and b): C₁₁ = 213, C₁₂ = 23.3, C₁₃ = 85.5, C₃₃ = 334, C₄₄ = 63.2, C₆₆ = 17.1.", "A polycrystal, by Hill's mean: bulk modulus 121 GPa, shear modulus 55.4 GPa, Young's modulus 144 GPa, Poisson's ratio 0.30. The crystal is so anisotropic that the mean is only a rough guide, since Reuss's and Voigt's bounds put the shear modulus between 44.4 and 66.4 GPa."]}, "run_times": {"this_calculation": ["Our DFT code, revPBE relaxation in a fixed cell for the elastic constants, 4 runs (12 atoms, 5×5×5 k-mesh): from 11 s (4 steps) to 26 s (7 steps) on 4 vCPUs (AMD EPYC), summing to 74 s."]}}